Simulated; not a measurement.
{"formula": "C4H5O2N3", "space_group": "P2_1", "property": "Bader charges", "method": {"name": "r²SCAN+rVV10, with Bader's analysis of the density", "program": "our DFT code", "known_error": "In our tests on over 100 crystals, our DFT code's and VASP's mean charges of an element differed by 0.01 e in the median, and by about 0.3 e at most, in perchlorates, where our DFT code's match a calculation with all the electrons."}, "notes": ["Sites are numbered by element in the order of the structure's list, and are given only where an element's atoms differ by 0.05 e or more.", "A Bader charge is not an oxidation state: in a salt it's usually smaller, and in an alloy it also counts how the atoms share the space.", "Our own script averages the atoms' charges, and gives any maximum of the density on a bond between two like atoms of a non-metal or metalloid to those atoms.", "The remaining notes are on the crystal's structure and ground state.", "In a crystal of molecules, the gap in r²SCAN+rVV10 was typically 35 to 45% narrower than by G₀W₀ in our tests."], "caution": "The crystal's structure or ground state is in some doubt; see the notes after the results.", "structure": {"cell": {"a": 4.565, "b": 4.935, "c": 10.511, "beta": 90.55}, "sites": [["C", "2a", 0.0541, 0, 0.1235], ["C", "2a", 0.0562, 0.391, 0.6767], ["C", "2a", 0.1282, 0.5714, 0.7764], ["C", "2a", 0.3487, 0.7872, 0.775], ["H", "2a", 0.0767, 0.0819, 0.0292], ["H", "2a", 0.1336, 0.2077, 0.5084], ["H", "2a", 0.2794, 0.5582, 0.318], ["H", "2a", 0.3547, 0.48, 0.5468], ["H", "2a", 0.3842, 0.6712, 0.1203], ["O", "2a", 0.3858, 0.9211, 0.876], ["O", "2a", 0.4868, 0.8223, 0.6712], ["N", "2a", 0.1557, 0.7261, 0.2819], ["N", "2a", 0.1599, 0.3846, 0.5562], ["N", "2a", 0.2207, 0.7947, 0.1605]], "relaxed_in": "r²SCAN+rVV10", "starting_structure": "a measured one from the Crystallography Open Database"}, "values": {"mean_charges_e": {"C": 0.83, "H": 0.45, "O": -1.27, "N": -1.02}, "charges_of_unlike_sites_e": {"C1": 0.5, "C2": 1.05, "C3": 0.04, "C4": 1.73, "H1": 0.18, "H2": 0.47, "H3": 0.58, "H4": 0.47, "H5": 0.58, "N1": -0.9, "N2": -1.26, "N3": -0.89}, "mean_basin_volumes_Å3": {"C": 7.6, "H": 3.1, "O": 16.5, "N": 13.2}}, "ground_state": {"method": "r²SCAN+rVV10", "program": "our DFT code", "energy_above_hull_meV_per_atom": 168, "magnetic_order": "none"}, "notes_on_the_results": {"notes": ["The remaining notes are on the crystal's structure and ground state.", "Its volume ends 8% smaller than in the measured structure from which it began. The calculation leaves out thermal and zero-point expansion.", "Learned potentials relaxed some other structures of this formula and put them higher, and DFT didn't calculate them, so one may still be lower."]}, "run_times": {"this_property": ["Our DFT code, r²SCAN+rVV10 single point with Bader charges (28 atoms, 168 k-points): 19 s on 16 vCPUs (AMD EPYC)."]}}